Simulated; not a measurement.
{"fragment": "Ru(C2H5)(CO)2", "formula": "RuC4H5O2", "face": "Ru(0001)", "about": "Part of a network of reactions for the thermal atomic layer deposition of Ru on itself. The slab was cut from the crystal at rev-vdW-DF2's lattice (a = 2.711, c = 4.276 Å), and is 6.4 Å thick, with its lowest 50% of atoms held. In rev-vdW-DF2's tests of this slab with Cl, CO and an adatom, a finer k-mesh than the energies' moved an energy of adsorption by up to 0.01 eV (0.5%), a wider cell (where the site was the same) by 0.01 eV (0.6%), and more held layers by 0.07 eV (3.3%), where the percentages are of those energies' mean size.", "method": "Plane-wave PAW DFT. rev-vdW-DF2 made the structures and vibrations, from starts that learned potentials proposed, and r²SCAN+rVV10, optB88-vdW and RPBE are single points on those structures. optB88-vdW is close kin to rev-vdW-DF2, so their agreement shows little, and RPBE has no dispersion, so it binds large fragments too weakly. A star marks what is adsorbed. Each fragment is alone in its cell on a clean face, where a film that grows is crowded and rough. Energies are electronic, with no zero-point energy unless they say so. The slab is Ru64, with its lowest 32 atoms held, in a cell of 1.02 nm² by 25 Å, with a dipole correction. Its k-mesh is 2×2 shifted for structures and 3×3 shifted for energies, which are extrapolated from a Gaussian smearing of 0.2 eV. Each energy had a search for lower electronic states. rev-vdW-DF2's also tested for a magnet, and the other methods have spin only where it found one. Free molecules and solids were relaxed in rev-vdW-DF2 too, in cells and meshes of their own, and each method has one cutoff for them and the slab. Atoms count as bonded within 1.22 times the sum of their covalent radii plus 0.1 Å, and hollows of different stacking aren't told apart. Wavenumbers are with the slab held still, so by the reduced mass the stretch of a bond to one of its atoms is too low, by up to about half where that atom is much the lighter.", "search": "The learned potential PET-MAD relaxed 64 starts, which were made by docking it at random sites. It then tried 32 changes to the lowest. Another learned potential relaxed 96 more starts. DFT relaxed 6 of the proposed structures.", "known_errors": ["Against 9 binding energies of H, O and small molecules on Ru, Rh and Ir, derived from measurements, the mean absolute error was 0.33 eV (29% of the mean size) in rev-vdW-DF2, 0.49 (43%) in r²SCAN+rVV10, 0.33 (29%) in optB88-vdW and 0.29 (25%) in RPBE. In rev-vdW-DF2, all of them were too strong. RPBE's error is mostly that of NH₃ and two alkanes, which it binds too weakly or not at all. In rev-vdW-DF2, 7 differences between them of over 0.2 eV (0.61 on average) were 25% off, and 100% had the right sign. So rev-vdW-DF2 missed our pass mark (0.2 eV and 25%, with differences under 50% off and 85% right in sign). Trends between faces are barely tested. No measured case had a halogen, a precursor or a large ligand, or was on Mo or a compound.", "In all 26 whole reactions that were checked against tabulated enthalpies (of metal halides, carbonyls and RuO₄), all four methods put the way from the gaseous precursor to the film too far uphill, by a mean 1.6 to 1.9 eV a molecule (47% to 57% of the mean size). Their spread doesn't show this error, and how it's shared among the steps is unknown.", "A random 75 early fragments were searched again, about three times as hard and from another seed. In rev-vdW-DF2 that found a state over 0.1 eV lower (3% of a mean formation energy) in 6 of them, by at most 0.8 eV. The larger ones among them had had about 50 to 65 starts on PET-MAD, where later ones have 112."], "first_starts_that_became_something_else_on_PET-MAD": {"Ru(CO)2* + C2H5*": 1, "Ru(C2H5)(CO)* + CO*": 1}, "formation_energy_eV": {"reaction": "Ru(solid) + 4 CH4(g) + 2 H2O(g) → Ru(C2H5)(CO)2* + 7.5 H2(g)", "rev-vdW-DF2": 3.56, "r²SCAN+rVV10": 3.87, "optB88-vdW": 3.37, "RPBE": 4.96, "range": "1.59 eV, 40% of their mean size (0.50 eV without RPBE)", "signs": "agree"}, "in_rev-vdW-DF2": {"bonded": "Ru to 3 Ru; C to 1 Ru (×2)", "bonds_to_the_slab_Å": {"Ru1–Ru(s)": [2.45, 2.68, 2.81], "C9–Ru(s)": [2.02], "C11–Ru(s)": [2.0]}, "own_bonds_Å": {"Ru1–C2": 2.07, "Ru1–C5": 2.35, "C2–C5": 1.49, "Ru1–H6": 1.88, "C5–H6": 1.19, "Ru1–C9": 2.05, "C9–O10": 1.19, "Ru1–C11": 2.04, "C11–O12": 1.19}, "bader_charge_e": -0.35, "bader_charges_e": {"Ru1": 0.48, "C2": -0.16, "C5": -0.04, "C9": 0.7, "O10": -1.1, "C11": 0.71, "O12": -1.1}, "work_function_eV": {"clean": 5.3, "with_it": 4.92}, "d_band_centre_of_the_bonded_atoms_when_clean_eV": -1.46, "largest_move_of_a_slab_atom_Å": 0.13, "wavenumbers_cm-1": "40 57 67 73 99 113 117 171 209 213 326 336 364 389 403 425 432 453 496 658 834 892 1042 1045 1112 1299 1395 1416 1560 1750 1768 2148 2973 2994 3044 3071", "poses_and_their_eV_above_it_on_the_structures_mesh": [["Ru to 3 Ru; C to 1 Ru (×2)", 0.0], ["Ru to 4 Ru; C to 3 Ru (×2); O to 1 Ru (×2)", 0.06], ["Ru to 3 Ru; C to 1 Ru (×2)", 0.06], ["Ru to 3 Ru; C to 3 Ru; O to 1 Ru (×2); C to 2 Ru", 0.27], ["Ru to 3 Ru; C to 1 Ru (×2)", 0.33]], "structure_Å": "Ru1 0.00 0.00 2.14; C2 1.44 0.33 3.59; H3 2.42 0.61 3.18; H4 1.08 1.02 4.36; C5 1.21 -1.12 3.82; H6 0.37 -1.57 3.11; H7 2.06 -1.77 3.55; H8 0.78 -1.38 4.79; C9 -1.91 -0.74 2.10; O10 -2.60 -0.98 3.04; C11 -0.40 2.00 2.10; O12 -0.59 2.77 2.99; Ru(s) -1.79 -0.70 0.09; Ru(s) -0.39 1.73 0.12; Ru(s) 1.00 -0.69 0.01"}, "run_times": ["a search for a fragment's poses with the learned potential PET-MAD (76 atoms): 333 s on 16 vCPUs (AMD EPYC).", "relaxations with a learned potential, and not DFT (76 atoms): 21 s on one shared H100.", "rev-vdW-DF2 relaxation of a slab, 7 runs (64 to 76 atoms): 29 to 321 s each on 16 vCPUs (AMD EPYC).", "rev-vdW-DF2 single point on a slab, with a search for lower electronic states, 4 runs (64 to 76 atoms): 18 to 319 s each on 16 vCPUs (AMD EPYC).", "r²SCAN+rVV10 single point on a slab, with a search for lower electronic states, 2 runs (64 to 76 atoms): 115 to 138 s each on 16 vCPUs (AMD EPYC).", "optB88-vdW single point on a slab, with a search for lower electronic states, 2 runs (64 to 76 atoms): 35 to 46 s each on 16 vCPUs (AMD EPYC).", "RPBE single point on a slab, with a search for lower electronic states, 2 runs (64 to 76 atoms): 31 to 37 s each on 16 vCPUs (AMD EPYC).", "rev-vdW-DF2 force constants of an adsorbate by finite differences in the DFT code, 2 runs (76 atoms): 422 to 481 s each on 16 vCPUs (AMD EPYC)."]}